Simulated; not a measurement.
{"formula": "K2Bi(IO3)5", "space_group": "Aem2", "property": "band gap", "method": {"name": "HSE06, without phonons or spin–orbit coupling, but for the values that name the coupling", "program": "dft", "known_error": "In our tests on 56 compounds of Tl, Pb or Bi, HSE06 without spin–orbit coupling missed the measured gap by 0.5 eV on average, and was usually too wide."}, "notes": ["HSE06's band edges were sought on its k-mesh, at points where the ground state's bands lie at or near their edges, and where its own levels pointed to a narrower gap. So a place that symmetry doesn't fix is usually taken from those bands, and is only rough.", "The change that spin–orbit coupling makes to the gap is from HSE06 made self-consistent with it.", "HSE06's band edges weren't searched for again with the coupling, so its gap with that may really be narrower.", "In our tests on 16 gaps under 4 eV, HSE06 with the coupling was 0.2 eV narrower than measured on average, and it can be 1 eV narrower in an ionic crystal.", "Coordinates of k are in the reciprocal axes of the conventional cell."], "caution": "The crystal's structure or ground state is in some doubt; see the notes after the results.", "values": {"band_gap_eV": 4.31, "gap_type": "indirect, but nearly direct", "valence_top_at": "Γ", "conduction_bottom_at": "near k = (0, 0.44, 0)", "least_direct_gap_eV": 4.32, "least_direct_gap_at": "near k = (0, 0.22, 0)", "band_gap_with_spin_orbit_eV": 3.94, "gap_type_with_spin_orbit": "direct, or nearly so", "least_direct_gap_with_spin_orbit_eV": 3.94}, "structure": {"cell": {"a": 8.233, "b": 23.176, "c": 8.225}, "sites": [["K", "4a", 0, 0, 0], ["K", "4c", 0.4916, 0.25, 0.0097], ["Bi", "4b", 0.5, 0, 0.4302], ["I", "4c", 0.0498, 0.25, 0.4769], ["I", "8d", 0.2432, 0.1361, 0.7809], ["I", "8d", 0.2654, 0.1055, 0.2683], ["O", "4c", 0.0968, 0.25, 0.6948], ["O", "8d", 0.0624, 0.0778, 0.2456], ["O", "8d", 0.1883, 0.192, 0.4229], ["O", "8d", 0.197, 0.1679, 0.9778], ["O", "8d", 0.286, 0.0634, 0.8538], ["O", "8d", 0.3039, 0.0794, 0.4761], ["O", "8d", 0.381, 0.0423, 0.1875], ["O", "8d", 0.4451, 0.166, 0.7566]], "relaxed_in": "r²SCAN", "starting_structure": "a measured one from the Crystallography Open Database"}, "ground_state": {"method": "r²SCAN", "program": "dft", "energy_above_hull_meV_per_atom": 0, "band_gap_eV": 3.45, "band_gap_with_spin_orbit_eV": 3.11, "magnetic_order": "none"}, "notes_on_the_results": {"notes": ["At their nearest, the two edges' k-points lie 0.12 Å⁻¹ apart.", "The remaining notes are on the crystal's structure and ground state.", "The ground state's band edges weren't searched for again with spin–orbit coupling, so its gap with that may be too wide."]}, "run_times": {"this_property": ["HSE06 single point with band energies (46 atoms, 15 k-points, bands at 7 k-points): 71 s on 32 vCPUs (AMD EPYC).", "HSE06 single point with band energies (46 atoms, 6 k-points, bands at 2 k-points): 56 s on 16 vCPUs (AMD EPYC).", "HSE06+SOC single point with band energies (46 atoms, 6 k-points, bands at 2 k-points): 5.5 min on 32 vCPUs (AMD EPYC).", "Together these used 3.8 vCPU-hours."]}}